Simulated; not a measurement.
{"material": "amorphous SiO₂/largely crystalline HfO₂ with an oxide layer of 50% Sn and 50% Zr", "family": "dipole layers between amorphous silica and largely crystalline hafnia", "design": {"dopant": "Zr", "codopant": "Sn", "share": 50}, "added_cations_1e14_per_cm2": {"Sn": 3.63, "Zr": 3.63}, "method": "Learned potentials made this structure. NEP89 quenched the two films, and PET-MAD relaxed them, and then, with every mass set to 25 u, melted the middle of the stack at 5000 K, held it at 3200 K for 4.5 ps, cooled it to 1400 K in 9 ps and then to 100 K, and relaxed it. r²SCAN at 500 eV (PAW, Γ point, dipole correction) then relaxed it for up to 12 steps, towards 0.12 eV/Å. Atoms tagged 0 stayed where the potentials put them, and those tagged 2 moved as one body. The undoped stacks' and crystalline oxides' values were calculated beforehand in the DFT code, with the same PAW files. A threshold shift is the vacuum step of a blank, which is the same stack with a layer of HfO₂, less this stack's.", "check_against_measurements": "This method missed its check: for six elements, differences between mean shifts were 0.32 V off, where 0.25 was allowed and predicting no change gives 0.44. That supports a large change's direction, and not its size. The other quantities are unchecked. No measured shift was compared for Sn. No measured shift was compared for Zr.", "limits": "There is no silicon channel, gate metal or fixed charge, and the layer was put at the interface by hand. The potentials have no explicit long-range electrostatics. PET-MAD's energies favour large dipoles more than r²SCAN's do, so it probably exaggerates differences between layers. The slab's free faces can set its gap. The melt's height is fixed by an assumed volume for each oxide, which the added thickness mostly repeats.", "note": "This is one small glass. Its step scatters from glass to glass by 0.6 to 1.2 V, depending on the layer, so only the mean of many is a prediction. A state's shares are as the DFT code divides it among the atoms, and another division would give other shares.", "zero_of_the_shifts": "The blank only adds HfO₂ to HfO₂, which should shift nothing, yet its vacuum step lies 0.26 ± 0.05 V from that of the stack with no layer, for an unknown cause. So the zero of these shifts is unsure by about that much, and those from the blank were mostly more negative than the measured ones. This layer's mean shift is negative from the blank and positive from the stack with no layer, so the calculation doesn't show which way it moves a threshold.", "threshold_shift_of_all_cells_V": {"mean": -0.092, "standard_error": 0.066, "cells": 121, "mean_from_the_stack_with_no_layer": 0.193}, "r2SCAN": {"vacuum_step_hafnia_less_silica_eV": -0.206, "slab_gap_eV": 1.92, "highest_filled_state_shares": {"O": 0.95, "Si": 0.0, "Hf": 0.04, "Zr": 0.0, "Sn": 0.01}, "lowest_empty_state_shares": {"O": 0.56, "Si": 0.06, "Hf": 0.0, "Zr": 0.01, "Sn": 0.38}, "threshold_shift_V": -1.364, "largest_force_left_eV_per_angstrom": 0.094, "dopants": {"Sn": {"effective_coordination_number": 4.61, "oxygen_bond_angstrom": 2.007, "share_of_its_oxygens_on_Si": 0.47, "share_of_its_oxygens_on_Hf": 0.47}, "Zr": {"effective_coordination_number": 4.75, "oxygen_bond_angstrom": 2.055, "share_of_its_oxygens_on_Si": 0.6, "share_of_its_oxygens_on_Hf": 0.4}}, "Si_O_Si_bridges": 39, "oxygens_on_one_Si": 18, "O_O_bonds": 0}, "structure_from_the_learned_potentials": {"cell_angstrom": [10.5, 10.5, 29.0], "elements": "O Si Si O O Si Si O O Si O O O O O O Si Si O O O O O Si O O O O O Si O O Si Si Si O O O O O Si O Si O O Si O Si O O O O O O Si Si Si O Si O Si O O O O O Si Si Si O O O O O O O Hf O O Hf Hf O Hf O Hf O O Hf O O O Hf O O Hf O Hf O O Hf O O O O Hf O O O Hf Hf O O O Hf O Hf O Hf O O O Hf O Hf O Hf O O O Hf O O Hf O O Hf O Hf O O O Hf O O O O Zr Zr O Zr Sn O Zr O O O O O O O O O O O Sn O Sn Sn", "tags": "011101101001001000001100111100000101100011010011010001100011010011011000122121121211212112122221111211222212211222212111211221121211122122112122111111111111111111111111", "positions_angstrom": [[3.617, 1.126, 7.243], [0.697, 2.073, 13.288], [5.644, 8.218, 12.531], [7.036, 7.333, 12.38], [2.63, 7.328, 5.416], [7.323, 6.034, 11.463], [2.789, 1.056, 11.151], [6.095, 4.151, 5.653], [7.347, 4.534, 12.164], [1.507, 3.139, 6.039], [9.418, 0.23, 5.87], [2.544, 1.784, 9.702], [2.141, 4.634, 5.8], [0.182, 6.115, 5.862], [5.938, 2.976, 10.14], [10.441, 2.784, 5.707], [6.279, 2.517, 5.844], [1.749, 6.162, 6.192], [7.219, 9.412, 6.722], [8.988, 1.961, 7.793], [2.342, 10.082, 11.383], [0.001, 1.271, 9.88], [2.459, 2.173, 5.142], [8.832, 9.543, 6.823], [9.062, 3.815, 9.936], [4.975, 8.356, 11.014], [8.814, 6.251, 10.855], [3.944, 9.747, 20.102], [9.32, 8.074, 6.427], [2.61, 7.685, 8.512], [4.846, 8.746, 6.183], [6.202, 2.205, 7.442], [6.778, 5.261, 6.644], [8.063, 7.153, 15.138], [9.443, 6.507, 6.798], [7.941, 1.053, 10.025], [5.961, 9.623, 13.212], [1.699, 2.822, 7.634], [9.465, 6.393, 8.43], [7.808, 2.2, 5.392], [1.541, 8.665, 11.351], [6.142, 6.118, 10.312], [3.26, 8.761, 5.96], [1.861, 8.093, 9.873], [5.09, 1.649, 5.127], [9.194, 1.832, 6.168], [4.353, 1.201, 11.365], [3.061, 7.208, 13.748], [9.324, 9.931, 8.321], [0.722, 5.006, 10.068], [3.969, 6.852, 8.826], [2.619, 8.9, 7.437], [6.53, 4.688, 8.144], [10.477, 8.967, 11.585], [5.109, 2.626, 11.574], [3.077, 2.262, 8.27], [6.088, 8.315, 7.089], [6.265, 6.781, 6.599], [9.619, 5.404, 9.748], [10.008, 2.797, 12.333], [3.602, 1.123, 5.612], [4.107, 3.661, 12.228], [8.343, 5.433, 6.299], [1.749, 6.509, 7.8], [6.499, 7.556, 15.185], [8.994, 8.199, 14.296], [5.746, 3.326, 8.521], [9.178, 0.896, 9.004], [5.244, 7.368, 9.766], [5.972, 8.356, 8.722], [3.092, 10.142, 5.109], [4.138, 3.494, 8.37], [1.274, 1.116, 18.261], [0.244, 8.015, 21.867], [0.292, 9.767, 23.822], [6.474, 8.088, 18.028], [1.658, 9.765, 22.347], [8.999, 0.692, 18.714], [1.335, 8.343, 18.149], [6.907, 2.758, 22.366], [7.707, 9.864, 17.826], [5.496, 1.013, 21.877], [8.236, 2.619, 18.08], [1.496, 6.244, 20.251], [9.499, 4.509, 23.458], [0.379, 0.573, 13.706], [8.351, 9.762, 23.887], [7.997, 6.638, 18.43], [9.756, 2.715, 16.853], [8.018, 4.508, 22.079], [1.432, 2.77, 20.315], [6.907, 6.259, 22.365], [3.094, 9.763, 23.881], [8.353, 6.262, 23.887], [1.658, 2.764, 22.344], [6.554, 9.807, 20.019], [5.12, 8.062, 19.618], [4.563, 3.578, 18.682], [1.345, 2.952, 14.447], [6.91, 9.76, 22.361], [1.134, 9.836, 20.212], [4.001, 0.934, 18.23], [5.537, 2.758, 23.838], [5.492, 4.508, 21.879], [1.657, 6.265, 22.347], [2.773, 8.015, 22.063], [9.473, 3.061, 19.606], [8.022, 8.01, 22.074], [9.497, 8.011, 23.457], [5.851, 4.567, 19.757], [6.786, 6.423, 20.203], [5.493, 8.004, 21.878], [8.352, 2.758, 23.891], [9.499, 1.012, 23.456], [5.538, 6.257, 23.838], [2.53, 9.897, 18.575], [0.242, 4.514, 21.866], [5.42, 0.94, 19.692], [6.654, 1.184, 18.018], [5.361, 4.698, 14.586], [0.294, 2.764, 23.823], [3.44, 4.937, 17.82], [6.579, 2.666, 20.247], [4.24, 4.512, 23.459], [5.536, 9.761, 23.828], [0.247, 7.869, 19.641], [9.688, 6.027, 19.284], [2.776, 1.013, 22.061], [8.623, 7.073, 16.648], [4.24, 8.011, 23.459], [4.383, 6.091, 19.377], [7.347, 4.56, 18.285], [0.094, 1.246, 19.811], [2.771, 4.517, 22.063], [0.293, 6.262, 23.824], [6.639, 0.601, 14.467], [0.246, 1.018, 21.865], [4.242, 1.011, 23.458], [8.933, 8.484, 18.949], [1.476, 4.267, 17.97], [8.024, 1.011, 22.071], [0.488, 4.517, 19.727], [3.095, 2.764, 23.874], [3.095, 6.265, 23.879], [2.064, 7.764, 12.571], [5.302, 10.066, 15.917], [1.24, 2.464, 16.617], [9.552, 9.676, 13.185], [3.137, 8.17, 15.036], [3.635, 3.969, 14.261], [7.164, 4.176, 14.226], [3.237, 3.34, 16.291], [8.052, 2.306, 11.531], [7.906, 10.314, 15.905], [1.794, 2.107, 11.972], [8.243, 0.617, 12.817], [2.216, 0.75, 16.049], [3.994, 8.574, 17.931], [7.62, 2.444, 14.933], [4.914, 1.874, 14.639], [6.344, 2.215, 12.544], [8.347, 5.666, 14.532], [4.289, 6.123, 16.606], [4.586, 7.199, 13.191], [4.103, 1.17, 16.263], [2.656, 5.661, 14.03], [4.81, 8.021, 16.152], [0.485, 3.082, 10.451]]}, "structure_after_r2SCAN": {"cell_angstrom": [10.5, 10.5, 29.0], "elements": "O Si Si O O Si Si O O Si O O O O O O Si Si O O O O O Si O O O O O Si O O Si Si Si O O O O O Si O Si O O Si O Si O O O O O O Si Si Si O Si O Si O O O O O Si Si Si O O O O O O O Hf O O Hf Hf O Hf O Hf O O Hf O O O Hf O O Hf O Hf O O Hf O O O O Hf O O O Hf Hf O O O Hf O Hf O Hf O O O Hf O Hf O Hf O O O Hf O O Hf O O Hf O Hf O O O Hf O O O O Zr Zr O Zr Sn O Zr O O O O O O O O O O O Sn O Sn Sn", "tags": "011101101001001000001100111100000101100011010011010001100011010011011000122121121211212112122221111211222212211222212111211221121211122122112122111111111111111111111111", "positions_angstrom": [[3.617, 1.126, 7.243], [0.623, 2.179, 13.236], [5.554, 8.404, 12.506], [6.951, 7.506, 12.344], [2.63, 7.328, 5.416], [7.284, 6.186, 11.475], [2.762, 1.13, 11.17], [6.095, 4.151, 5.653], [7.318, 4.694, 12.183], [1.507, 3.139, 6.039], [9.418, 0.23, 5.87], [2.59, 1.775, 9.691], [2.141, 4.634, 5.8], [0.182, 6.115, 5.862], [5.932, 2.995, 10.148], [10.441, 2.784, 5.707], [6.279, 2.517, 5.844], [1.749, 6.162, 6.192], [7.219, 9.412, 6.722], [8.988, 1.961, 7.793], [2.306, 10.158, 11.352], [0.073, 1.32, 9.781], [2.459, 2.173, 5.142], [8.832, 9.543, 6.823], [8.992, 3.893, 9.925], [4.92, 8.471, 10.961], [8.776, 6.362, 10.851], [3.623, 10.35, 19.938], [9.32, 8.074, 6.427], [2.61, 7.685, 8.512], [4.846, 8.746, 6.183], [6.202, 2.205, 7.442], [6.778, 5.261, 6.644], [7.875, 7.476, 15.09], [9.443, 6.507, 6.798], [8.013, 1.107, 10.072], [5.88, 9.845, 13.114], [1.699, 2.822, 7.634], [9.465, 6.393, 8.43], [7.808, 2.2, 5.392], [1.441, 8.781, 11.286], [6.113, 6.182, 10.323], [3.26, 8.761, 5.96], [1.833, 8.139, 9.846], [5.09, 1.649, 5.127], [9.194, 1.832, 6.168], [4.3, 1.33, 11.484], [2.935, 7.452, 13.719], [9.324, 9.931, 8.321], [0.668, 5.047, 10.103], [3.969, 6.852, 8.826], [2.619, 8.9, 7.437], [6.53, 4.688, 8.144], [10.376, 9.156, 11.441], [5.024, 2.779, 11.586], [3.077, 2.262, 8.27], [6.088, 8.315, 7.089], [6.265, 6.781, 6.599], [9.573, 5.468, 9.777], [9.938, 2.882, 12.262], [3.602, 1.123, 5.612], [4.019, 3.887, 12.086], [8.343, 5.433, 6.299], [1.749, 6.509, 7.8], [6.33, 7.936, 15.087], [8.849, 8.482, 14.238], [5.746, 3.326, 8.521], [9.199, 0.901, 9.007], [5.209, 7.419, 9.778], [5.972, 8.356, 8.722], [3.092, 10.142, 5.109], [4.138, 3.494, 8.37], [0.994, 1.81, 18.203], [-0.072, 8.678, 21.749], [-0.024, 10.43, 23.704], [6.169, 8.648, 17.873], [1.342, 10.428, 22.229], [8.716, 1.339, 18.583], [1.007, 8.952, 18.005], [6.591, 3.421, 22.248], [7.403, 10.464, 17.812], [5.18, 1.676, 21.759], [7.966, 3.227, 17.889], [1.206, 6.901, 20.118], [9.183, 5.172, 23.34], [0.326, 0.674, 13.63], [8.035, 10.426, 23.77], [7.703, 7.206, 18.36], [9.538, 3.314, 16.677], [7.702, 5.171, 21.961], [1.126, 3.436, 20.206], [6.591, 6.922, 22.247], [2.778, 10.426, 23.764], [8.037, 6.925, 23.769], [1.342, 3.427, 22.227], [6.242, 10.451, 19.84], [4.776, 8.688, 19.495], [4.239, 4.108, 18.679], [1.219, 3.127, 14.359], [6.594, 10.423, 22.243], [0.81, 10.485, 20.058], [3.766, 1.511, 18.1], [5.221, 3.421, 23.72], [5.176, 5.171, 21.761], [1.341, 6.928, 22.229], [2.457, 8.678, 21.945], [9.2, 3.72, 19.404], [7.706, 8.673, 21.956], [9.181, 8.674, 23.339], [5.557, 5.181, 19.66], [6.451, 7.059, 20.089], [5.177, 8.667, 21.761], [8.036, 3.421, 23.773], [9.183, 1.675, 23.338], [5.222, 6.92, 23.72], [2.202, 10.51, 18.344], [-0.074, 5.177, 21.748], [5.122, 1.619, 19.568], [6.366, 1.829, 17.878], [5.198, 5.017, 14.479], [-0.022, 3.427, 23.705], [3.196, 5.455, 17.714], [6.309, 3.302, 20.144], [3.924, 5.175, 23.342], [5.221, 10.424, 23.71], [-0.046, 8.519, 19.536], [9.366, 6.666, 19.274], [2.46, 1.676, 21.943], [8.437, 7.387, 16.588], [3.924, 8.674, 23.342], [4.068, 6.673, 19.237], [7.04, 5.148, 18.178], [-0.217, 1.91, 19.719], [2.456, 5.18, 21.946], [-0.023, 6.925, 23.706], [6.431, 0.892, 14.412], [-0.07, 1.681, 21.748], [3.926, 1.674, 23.34], [8.624, 9.089, 18.811], [1.208, 4.859, 17.818], [7.708, 1.674, 21.953], [0.209, 5.172, 19.599], [2.779, 3.427, 23.756], [2.779, 6.928, 23.761], [1.887, 7.901, 12.54], [5.06, 10.503, 15.769], [0.997, 3.001, 16.57], [9.431, 9.863, 13.057], [3.02, 8.516, 14.917], [3.503, 4.228, 14.145], [7.008, 4.466, 14.23], [3.029, 3.76, 16.196], [7.95, 2.463, 11.508], [7.654, 10.688, 15.86], [1.73, 2.208, 11.922], [8.156, 0.883, 12.856], [1.993, 1.039, 16.2], [3.692, 9.126, 17.777], [7.29, 2.767, 15.091], [4.576, 2.215, 14.446], [6.262, 2.43, 12.578], [8.157, 5.982, 14.484], [4.188, 6.545, 16.516], [4.452, 7.411, 13.133], [3.857, 1.603, 16.148], [2.504, 5.922, 14.043], [4.657, 8.454, 16.107], [0.414, 3.126, 10.416]]}, "run_times": ["melt and quench of 2 cells with the learned potential PET-MAD, 64 runs (168 atoms): 2,034 to 7,077 s each on 4 vCPUs (AMD EPYC, Intel Xeon).", "r²SCAN relaxation, 127 runs (168 atoms): 129 to 1,223 s each on 16 vCPUs (AMD EPYC, Intel Xeon).", "HSE06 single point, 4 runs (168 atoms): 592 to 696 s each on 16 vCPUs (AMD EPYC, Intel Xeon)."]}